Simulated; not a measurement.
{"formula": "LaY3Se6", "space_group": "P2_1/m", "property": "barrier to an ion's migration", "of": {"ion": "La", "charge": 3, "mechanism": "interstitial", "path": "the easiest"}, "method": {"name": "a search for hops in the learned potential PET-MAD, which gave no path to be calculated in r²SCAN+rVV10", "program": "UPET 0.3.1 and ASE 3.30", "known_error": "For insulators' own interstitials we have compared only four barriers with measurements, and plain r²SCAN was 0.2 to 0.4 eV too low for F in three fluorites, and 0.06 for Ag in AgBr."}, "notes": ["The search ran in the learned potential PET-MAD, in a supercell of 60 atoms that repeats every 11.6 Å, with the crystal's lattice held. The interstitial and its saddles were then relaxed again in a cell of 240 atoms (18.4 Å), whose energies are given. The potential has no notion of charge.", "Within one search, any second potential only recalculates the energies, with no atom moved, and its figures aren't given here."], "caution": "The crystal's structure or ground state is in some doubt; see the notes after the results.", "structure": {"cell": {"a": 11.585, "b": 4.147, "c": 11.878, "beta": 109.15}, "sites": [["La", "2e", 0.0496, 0.25, 0.196], ["Y", "2e", 0.1597, 0.25, 0.5868], ["Y", "2e", 0.4422, 0.25, 0.3339], ["Y", "2e", 0.6799, 0.25, 1], ["Se", "2e", 0.1195, 0.25, 0.9646], ["Se", "2e", 0.3917, 0.25, 0.5567], ["Se", "2e", 0.4813, 0.25, 0.1141], ["Se", "2e", 0.7342, 0.25, 0.7712], ["Se", "2e", 0.8024, 0.25, 0.2501], ["Se", "2e", 0.9163, 0.25, 0.5931]], "relaxed_in": "r²SCAN+rVV10", "starting_structure": "a calculated one from the Alexandria database"}, "values": {"barrier_eV": null}, "ground_state": {"method": "r²SCAN+rVV10", "program": "dft", "energy_above_hull_meV_per_atom": 0, "magnetic_order": "none"}, "notes_on_the_results": {"notes": ["No barrier is given, since in the learned potential PET-MAD the extra La takes a site of Y and pushes that atom out, which would then move on in its place.", "The interstitial can rest in several forms. The lowest turned up only along one of the paths, and is at (0.46, 0.25, 0.33), with 6 Se at 2.88 to 3.03 Å and 8 Y at 4.14 to 4.69 Å (2 atoms of Y have moved up to 4.1 Å). Form A, which is 0.59 eV higher, is at (0.38, 0.25, 0.81), with 6 Se at 2.79 to 3.17 Å and 6 Y at 3.40 to 3.89 Å. Form B, which is 2.08 eV higher, is at (0.33, 0.11, 0.40), with 5 Se at 2.80 to 3.11 Å, 1 more Se at 3.62 Å, 4 Y at 3.63 to 4.05 Å and 1 La at 3.63 Å (2 atoms of Se and Y have moved up to 1.7 Å). Form C, which is 2.70 eV higher, is at (0.70, 0.25, 0.54), with 4 Se at 2.73 to 2.79 Å, 1 more Se at 3.24 Å and 5 Y at 3.49 to 3.61 Å.", "Energies are counted from the interstitial's lowest form. The interstitial's lowest hops are one from form B to form B, of 1.16 Å along b, with its saddle at 2.23 eV; one from form A to form A, of 4.15 Å along b, at 2.31 eV; one from form B to form C, of 1.66 Å, at 2.70 eV; one from form A to form B, of 5.06 Å, at 2.81 eV; one from form A to form B, of 5.52 Å, at 3.12 eV. Of 16 candidate hops, 10 were followed to a saddle.", "As the potential relaxes them, without DFT, the hops that it followed to a saddle cross the crystal along b at 2.31 eV, which fails a check and may be far off. That figure doesn't count as a value. Every barrier, place, length and energy here, but the perfect crystal's, comes from structures that the learned potential relaxed and DFT didn't.", "The remaining notes are on the crystal's structure and ground state.", "At its size, the gap in r²SCAN+rVV10 is typically 20 to 40% too narrow, by our tests, and can be under half the real one."]}, "run_times": {"this_property": ["The learned potential PET-MAD, relaxations and nudged elastic bands for an interstitial's hops, then single points of the smaller cell in PET-OMat (61 atoms, at least 10 paths, minima and saddles relaxed again with 241 atoms): 2.3 h on 16 vCPUs (AMD EPYC)."]}}